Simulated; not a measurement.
{"formula": "Sc3NiPt2In3", "space_group": "P-62m", "property": "relaxed structure and formation energy", "method": {"name": "r²SCAN", "program": "dft", "known_error": "On alloys and other crystals with few anions or none in our tests, it missed measured formation enthalpies by 0.05 eV per atom and volumes by 1.5% on average. Its competing phases and elements may have used one too. Put on one zero, their energies agreed within 0.13 meV per atom in nine of ten, but about one magnetic run in fifty ended in another state."}, "notes": ["A learned potential took the relaxation's first steps, and DFT finished it. No distortion of lower symmetry was looked for, except any that an order of spins or orbitals brings, so the crystal may be unstable against one.", "The values with spin–orbit coupling rest on a further run, with no atom moved. All the others leave it out.", "The hull is built from a list of measured and predicted phases of these elements, in the same method. Most of those were relaxed by a learned potential and then loosely by DFT, which in a few left the potential's cell as it was.", "In our tests the cohesive energies of 22 transition metals missed by 0.4 eV per atom on average, and a compound carries its elements' errors in proportion.", "The states at the Fermi level are averaged over about 0.1 eV.", "Our list of phases has no other structure of this formula, so none was compared."], "values": {"formation_energy_eV_per_atom": -0.904, "energy_above_hull_meV_per_atom": 0, "cohesive_energy_eV_per_atom": 4.83, "band_gap_eV": 0.0, "states_at_fermi_level_per_eV_per_atom": 0.74, "unenhanced_sommerfeld_coefficient_mJ_per_K2_per_mol_of_atoms": 1.73, "density_g_per_cm3": 9.19, "volume_Å3_per_atom": 18.63, "magnetic_order": "none", "formation_energy_with_spin_orbit_eV_per_atom": -0.901, "band_gap_with_spin_orbit_eV": 0.0, "states_at_fermi_level_with_spin_orbit_per_eV_per_atom": 0.68, "dimensions_of_bonding": 3, "is_polar": false, "nearest_neighbours_Å": {"Ni–In": 2.59, "Pt–In": 2.84, "Sc–Pt": 2.86}, "neighbours": {"Sc": "4 Pt at 2.86 Å, 1 Ni at 3.04 Å, 6 In (2 at 3.06 and 4 at 3.17 Å) and 2 Sc at 3.41 Å", "Ni": "6 In at 2.59 Å and 3 Sc at 3.04 Å", "Pt": "3 In at 2.84 Å, 6 Sc at 2.86 Å and 2 Pt at 3.41 Å", "In": "2 Ni at 2.59 Å, 2 Pt at 2.84 Å and 6 Sc (2 at 3.06 and 4 at 3.17 Å)"}, "shortest_distances_of_other_pairs_Å": {"In–In": 3.37, "Ni–Ni": 3.41}, "lowest_mixture_of_other_formulas": [{"formula": "Sc3Pt2In3", "space_group": "P-62m", "share_of_atoms": 0.667, "formation_energy_eV_per_atom": -0.958, "structure_is_from": "OQMD"}, {"formula": "ScNi4In", "space_group": "F-43m", "share_of_atoms": 0.167, "formation_energy_eV_per_atom": -0.4, "structure_is_from": "the Materials Project"}, {"formula": "ScPtIn", "space_group": "P-62m", "share_of_atoms": 0.167, "formation_energy_eV_per_atom": -1.027, "structure_is_from": "the Materials Project"}], "energy_above_that_mixture_meV_per_atom": -27}, "structure": {"cell": {"a": 7.531, "c": 3.413}, "sites": [["Sc", "3f", 0.4042, 0, 0], ["Ni", "1a", 0, 0, 0], ["Pt", "2d", "1/3", "2/3", 0.5], ["In", "3g", 0.7416, 0, 0.5]], "relaxed_in": "r²SCAN", "before_relaxation": {"source": "a guess, made by putting other elements into another crystal's structure, and relaxing or resizing it with learned potentials", "space_group": "P-62m", "cell": {"a": 7.557, "c": 3.398}, "sites": [["Sc", "3f", 0.4017, 0, 0], ["Ni", "1a", 0, 0, 0], ["Pt", "2d", "1/3", "2/3", 0.5], ["In", "3g", 0.7397, 0, 0.5]]}}, "notes_on_the_results": {"notes": ["The formation energy is relative to hcp Sc (ferromagnetic in r²SCAN, unlike the real metal; the moments lower it by about 40 meV per atom), ferromagnetic fcc Ni, fcc Pt and tetragonal In.", "The relaxed crystal is itself among the listed phases, one built by analogy with a form of Y₃NiPt₂In₃.", "No lower state came from starting with parallel or opposed spins."]}, "run_times": {"relaxation_and_ground_state": ["The learned potential PET-OMat, first guess at the structure, which DFT may not use (9 atoms): 10 s on 4 vCPUs (AMD EPYC).", "r²SCAN single point, 12 runs: from 12 s (9 atoms, 250 k-points, light settings) to 45 s (18 atoms, 5×5×5 k-mesh, spin-polarised, light settings) on 4 vCPUs (AMD EPYC), summing to 5.2 min.", "r²SCAN single point, 5 runs (18 atoms, spin-polarised, light settings): from 13 s (5×5×5 k-mesh) to 39 s (180 k-points) on 16 vCPUs (AMD EPYC), summing to 2.3 min.", "r²SCAN relaxation (9 atoms, 275 k-points, 6 steps): 31 s on 4 vCPUs (AMD EPYC).", "r²SCAN relaxation (9 atoms, 686 k-points, 5 steps): 16 s on 16 vCPUs (AMD EPYC).", "r²SCAN single point with band energies (9 atoms, 324 k-points, bands at 140 k-points): 13 s on 16 vCPUs (AMD EPYC).", "r²SCAN single point with density of states (9 atoms, 144 k-points, 1,152-point k-mesh for the density of states): 20 s on 4 vCPUs (AMD EPYC).", "r²SCAN+SOC single point with density of states (9 atoms, 144 k-points, 1,152-point k-mesh for the density of states): 33 s on 16 vCPUs (AMD EPYC).", "Together these used 78 vCPU-minutes."]}}